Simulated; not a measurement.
{"formula": "LaCeGeI2", "space_group": "P3m1", "property": "orbital make-up of the electronic states", "method": {"name": "r²SCAN+rVV10, with Löwdin's projections of the states", "program": "our DFT code", "known_error": "In our tests on 61 crystals, our DFT code and VASP agreed within 0.05 eV on a centre and 1 point on a share nine times in ten, but another choice of orbitals often changes a share by 10 to 60% of itself, and typically moves a centre by 0.1 eV, or by 0.3 for an early metal's d and 0.7 for a metal's p."}, "notes": ["Our DFT code projects the states on free atoms' orbitals, made orthogonal by Löwdin's method, and our own script averages over energy, so counts and shares are approximate.", "A shell's centre is the mean energy of the middle 80% of its filled states, over all its element's atoms, and its marks are the means around their 10% and 90% points. Its count includes its share of the bonds, so a formally empty shell has one too.", "Energies are from the valence-band top, and states are counted down to −12 eV, or −17 for La 5d, Ce 5d, Ge 4s, Ge 4p and I 5p. A shell may have gaps between its marks, so its centre is a mean and needn't be a level. Weight in a distant band can pull a mark far out, and the centre too.", "The shares of the highest filled and the lowest empty state are means over any states that are degenerate with them. Those within 0.3 eV can differ, since a flatter band nearby can outweigh that state.", "The rest of the states lies in shells that aren't named, such as most elements' outer s, or in no orbital, as between the atoms. Most metals' empty p shells aren't projected on, so their neighbours' counts and shares take in part of that weight.", "The d shells of La and Ce are wide enough to take in part of the neighbours' states, so their weight in the filled states can be too high.", "The f shell of La is empty in the free atom, so its count is mixed in from other states, and its weight in the filled states depends much on the projection.", "These states are calculated without spin–orbit coupling, which would split Ce 4f and I 5p, and could mix or swap the make-up of the band edges.", "The remaining notes are on the crystal's structure and ground state.", "r²SCAN leaves the 4f electron of trivalent Ce at the Fermi level, which can make an insulator a metal. A partly filled 4f shell has several states in r²SCAN, and a calculation can end in one that is up to 0.1 eV per atom above the lowest.", "The ground state leaves out spin–orbit coupling, which may narrow or close its gap.", "Beside the open 4f shell of trivalent Ce, Eu or Yb, the gap in r²SCAN+rVV10 usually opens at the 4f levels, and was 4 to 8 times too narrow in our tests on five oxides.", "r²SCAN+rVV10 can choose the wrong magnetic order, or give one to a crystal that really has none."], "caution": "The crystal's structure or ground state is in some doubt; see the notes after the results.", "values": {"filled_shells": {"La 5d": {"electrons_per_atom": 1.9, "centre_eV": null, "lower_mark_eV": null, "upper_mark_eV": -0.6}, "La 4f": {"electrons_per_atom": 0.2, "centre_eV": -1.44, "lower_mark_eV": -4.1, "upper_mark_eV": -0.5}, "Ce 5d": {"electrons_per_atom": 1.8, "centre_eV": null, "lower_mark_eV": null, "upper_mark_eV": -0.6}, "Ce 4f": {"electrons_per_atom": 1.2, "centre_eV": -0.1, "lower_mark_eV": -1.0, "upper_mark_eV": 0.0}, "Ge 4s": {"electrons_per_atom": 1.4, "centre_eV": -7.23, "lower_mark_eV": -7.4, "upper_mark_eV": -6.7}, "Ge 4p": {"electrons_per_atom": 3.1, "centre_eV": -0.93, "lower_mark_eV": -1.6, "upper_mark_eV": -0.6}, "I 5p": {"electrons_per_atom": 5.2, "centre_eV": -3.47, "lower_mark_eV": -4.2, "upper_mark_eV": -2.8}}, "shares_within_0.3_eV_of_the_valence_band_top_percent": {"Ce 4f": 97, "La 5d": 1, "Ce 5d": 1, "Ge 4p": 1}, "shares_within_0.3_eV_of_the_conduction_band_bottom_percent": {"La 5d": 44, "Ce 5d": 41, "Ce 4f": 5, "I 5p": 4, "Ge 4p": 2, "La 4f": 1, "the rest": 3}, "shares_of_the_highest_filled_state_percent": {"Ce 4f": 99}, "shares_of_the_lowest_empty_state_percent": {"La 5d": 47, "Ce 5d": 45, "I 5p": 3, "Ce 4f": 2, "the rest": 3}}, "structure": {"cell": {"a": 4.441, "c": 10.849}, "sites": [["La", "1a", 0, 0, 0], ["Ce", "1b", "1/3", "2/3", 0.3074], ["Ge", "1c", "2/3", "1/3", 0.1557], ["I", "1a", 0, 0, 0.4941], ["I", "1b", "1/3", "2/3", 0.8084]], "relaxed_in": "r²SCAN+rVV10", "starting_structure": "a calculated one from the Open Quantum Materials Database"}, "ground_state": {"method": "r²SCAN+rVV10", "program": "our DFT code", "energy_above_hull_meV_per_atom": 2, "magnetic_order": "antiferromagnetic", "kind_of_order_is_decided_in_this_method": false}, "notes_on_the_results": {"notes": ["Part of La 5d lies far down, among the s bands, which pull its lower mark down to −7.5 eV, and can pull its centre too, which comes out at −2.28 eV, so neither is given as a value.", "Part of Ce 5d lies far down, among the s bands, which pull its lower mark down to −7.6 eV, and can pull its centre too, which comes out at −2.32 eV, so neither is given as a value.", "The remaining notes are on the crystal's structure and ground state.", "The magnetic order is undecided, since the states that were compared may fill their orbitals differently."]}, "run_times": {"this_property": ["Our DFT code, r²SCAN+rVV10 single point with density of states (10 atoms, 84 k-points, 520-point k-mesh for the density of states, spin-polarised): 3.5 min on 16 vCPUs (AMD EPYC)."]}}